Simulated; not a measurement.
{"step": "SiH2Cl2* → SiHCl2* + H*", "covered_by": "F*, 25 in the cell, or 16.3 a nm²", "face": "NbSi₂(10-12)", "about": "Part of a network of reactions for the thermal atomic layer deposition of NbSi2 on itself. The slab was cut from the crystal at rev-vdW-DF2's lattice (a = 4.810, c = 6.607 Å), and is 7.6 Å thick, with its lowest 52% of atoms held and Si outermost. In rev-vdW-DF2 it had the lowest surface energy, by only 1 to 3%, of 24 endings of 6 low-index faces that aren't polar, each in its smallest cell, at chemical potentials midway between those of the film's equilibria with its two neighbouring solids. In rev-vdW-DF2's tests of this slab with Cl, CO and an adatom, a finer k-mesh than the energies' moved an energy of adsorption by up to 0.006 eV (0.5%), a wider cell (where the site was the same) by 0.01 eV (1.0%), and more held layers by 0.03 eV (2.5%), where the percentages are of those energies' mean size.", "method": "Plane-wave PAW DFT in our DFT code. rev-vdW-DF2 made the structures and vibrations, from starts that learned potentials proposed, and r²SCAN+rVV10, optB88-vdW and RPBE are single points on those structures. optB88-vdW is close kin to rev-vdW-DF2, so their agreement shows little. RPBE has no dispersion, so it binds large fragments too weakly, to the slab and to each other. A star marks what is adsorbed. Energies are electronic, with no zero-point energy unless they say so. PET-MAD ran with D3 dispersion. The slab is Nb27Si60, with its lowest 45 atoms held, in a cell of 1.53 nm² by 27.5 Å, with a dipole correction. Its k-mesh is 2×2 shifted for structures and 3×3 shifted for energies, which are extrapolated from a Gaussian smearing of 0.2 eV. Each energy had a search for lower electronic states. rev-vdW-DF2's also tested for a magnet, and the other methods have spin only where it found one. In a bond or a structure the slab's atoms are marked (s) and the layer's (l), and z is from the slab's highest atom under the layer alone. Atoms count as bonded within 1.22 times the sum of their covalent radii plus 0.1 Å, and hollows of different stacking aren't told apart. Wavenumbers are with the slab held still, so by the reduced mass the stretch of a bond to one of its atoms is too low, by up to about half where that atom is much the lighter. The layer is held still too, so the stretch of a heavy atom's bond to one of its light atoms can be several times too low. The layer's copies are spectators, and whatever the equation names is added to them. Every structure has that same count, which stay whole on the slab but are arranged anew, and its energy is taken against the layer alone, as its own search arranged it, which needn't be the lowest way. What is added can squeeze the spectators into the rest of a small cell, which can cost more than on a wide face at this coverage. Only a metal atom that is added, bare or in a complex, may bond to spectators, and not if one of its ligands is their like. Any other bond to one counts as another species, and so as another step. Whether such a layer would form, or last at a process's temperature, isn't tested here. Each reactant and product is at its lowest found, in a cell of its own with the whole layer. But SiH2Cl2* was sought by landing the free molecule, so a lower form may lie behind a barrier. A path may pass through such a form, and the values still count from the given one.", "the_layer_alone_in_rev-vdW-DF2": {"copies_by_their_bonds": {"F to 1 Si": 13, "F to 1 Nb and 1 Si": 10, "F to 2 Nb and 1 Si": 2}, "copies_under_a_slab_atom": 3, "it_rebuilds_the_face": "It moves atoms of the slab by up to about 1.6 Å."}, "search": "The learned potential PET-MAD began 18 scans and 40 guesses with the bonds half made, tried tops in 112 further arrangements of the spectators, and refined the lowest. DFT tried 2 of its lowest paths, and a lower one may exist. Moves between sites, of the spectators too, are taken to be faster than the step.", "known_errors": ["Against 15 barriers of small molecules on Ru, Rh, Ir and NiAl, derived from measurements (three are those of functionals that match molecular beams, one of them RPBE), the mean absolute error was 0.41 eV (46% of the mean size) in rev-vdW-DF2, 0.50 (55%) in r²SCAN+rVV10, 0.35 (39%) in optB88-vdW and 0.16 (18%) in RPBE. On average rev-vdW-DF2 put the 7 from the gas 0.56 eV (77%) too low, the 5 splittings on the surface 0.29 eV (31%) too low and the 3 recombinations 0.28 eV (22%) too high. In rev-vdW-DF2, 29 differences between them of over 0.2 eV (0.87 on average) were 58% off, and 86% had the right sign. So rev-vdW-DF2 missed our pass mark (0.2 eV and 25%, with differences under 50% off and 85% right in sign). RPBE met it. Trends between faces are barely tested. No measured case had a halogen, a precursor or a large ligand, or was on Mo or a silicide.", "That check is of clean faces. Among spectators only two values were checked, water's binding among O on Ru and CO's barrier to burning among O on Rh (with 0.44 of a layer, against the measured 0.5), and the mean absolute error was 0.18 eV (20% of the mean size) in rev-vdW-DF2, 0.33 (37%) in r²SCAN+rVV10, 0.18 (21%) in optB88-vdW and 0.27 (30%) in RPBE. These are too few for a pass.", "A lower arrangement may exist. A fragment that is no step's reactant has seldom had such a start.", "Of 161 random states and tops on covered faces, a search twice as long from another seed found one lower by over 0.1 eV for 29 (18%), by 1.12 eV at most, and only a higher one for 25. It found one for 1 of the 2 that had none.", "In 14 random cases with no spin in the narrower cells, VASP's r²SCAN+rVV10 gave the saddles' heights over their two ends within 0.008 eV of this program's on average (1.0% of their mean size), and 0.04 eV at worst."], "outcome": "On the lowest proposed path DFT found no saddle, and its products relaxed straight back to the reactants. The path may rise further, so the barrier is a lower bound for it. The top is no stationary point: DFT relaxed it with its reacting coordinates held where PET-MAD's path was highest, and with springs on any other bond within the adsorbate that was about to part.", "top_above_the_reactants_eV": {"covered": {"rev-vdW-DF2": 1.36, "r²SCAN+rVV10": 1.47, "optB88-vdW": 1.33, "RPBE": 1.22, "range": "0.25 eV, 19% of their mean size (0.14 eV without RPBE)"}, "clean": {"rev-vdW-DF2": 0.02, "r²SCAN+rVV10": 0.03, "optB88-vdW": 0.04, "RPBE": 0.03}}, "top_above_the_free_molecule_eV": {"covered": {"rev-vdW-DF2": 0.99, "r²SCAN+rVV10": 1.07, "optB88-vdW": 0.8, "RPBE": 1.49, "range": "0.69 eV, 63% of their mean size (0.27 eV without RPBE)", "signs": "agree"}, "clean": {"rev-vdW-DF2": -0.92, "r²SCAN+rVV10": -0.9, "optB88-vdW": -0.75, "RPBE": 0.01}}, "top_above_the_products_eV": {"covered": {"r²SCAN+rVV10": 0.19, "optB88-vdW": 0.03, "RPBE": -0.37}, "clean": {"rev-vdW-DF2": 0.43, "r²SCAN+rVV10": 0.55, "optB88-vdW": 0.53, "RPBE": 0.46}}, "reaction_energy_eV": {"covered": {"r²SCAN+rVV10": 1.28, "optB88-vdW": 1.3, "RPBE": 1.59, "signs": "agree"}, "clean": {"rev-vdW-DF2": -0.41, "r²SCAN+rVV10": -0.52, "optB88-vdW": -0.5, "RPBE": -0.42}}, "rates": {"about": "By transition-state theory, at kT/h over the highest in free energy of the top and the two sides, with no tunnelling, diffusion or count of equivalent paths. Where two fragments meet, a constant is per site, and is to be multiplied by both coverages. The adsorbate's atoms vibrate harmonically on a rigid slab, with imaginary modes and those under 50 cm⁻¹ raised to that, which understates the entropy of what is loosely bound. They leave out the layer's own vibrations and the entropy of its arrangements.", "°C": [200, 300, 400], "forward": {"rev-vdW-DF2_zero_point_change_to_the_top_eV": -0.03, "rev-vdW-DF2_prefactor_over_the_top_at_300_°C_per_s": "1.1e+13", "log10_rate_constant_per_s": {"rev-vdW-DF2": [-1.2, 1.3, 3.1], "r²SCAN+rVV10": [-2.3, 0.4, 2.3], "optB88-vdW": [-1.2, 1.3, 3.0], "RPBE": [-4.2, -1.2, 0.9], "range": [3.0, 2.5, 2.2], "range_without_RPBE": [1.1, 0.9, 0.8]}}, "backward": {"rev-vdW-DF2_zero_point_change_to_the_top_eV": -0.02, "rev-vdW-DF2_prefactor_over_the_top_at_300_°C_per_s": "3.4e+13", "log10_rate_constant_per_s": {"rev-vdW-DF2": [12.3, 12.5, 12.7], "r²SCAN+rVV10": [11.6, 12.0, 12.2], "optB88-vdW": [13.0, 13.1, 13.1], "RPBE": [13.0, 13.1, 13.1], "range": [1.4, 1.1, 0.9], "range_without_RPBE": [1.4, 1.1, 0.9]}}, "from_the_gas": {"about": "Of an ideal gas that is trapped at every collision, and then either leaves or takes this step, on 15 sites a nm². It assumes a free way to where the path begins, which may be a ready hole in the layer, so the real chance may be orders of magnitude lower.", "collisions_per_site_and_s_at_10_Pa": [8000.0, 7300.0, 6700.0], "log10_chance_per_collision_if_the_way_in_is_free": {"rev-vdW-DF2": [-14.1, -12.1, -10.6], "r²SCAN+rVV10": [-14.9, -12.8, -11.2], "optB88-vdW": [-12.5, -10.8, -9.6], "RPBE": [-24.0, -20.3, -17.7], "range": [11.5, 9.5, 8.1], "range_without_RPBE": [2.4, 2.0, 1.6]}}}, "in_rev-vdW-DF2": {"apart": {"SiH2Cl2*": "no bond to the slab", "SiHCl2*": "Si to 1 Si", "H*": "H to 2 Nb"}, "along_the_path": {"before": {"eV_against_the_top_on_the_structures_mesh": -1.34, "parting_Si2–H3_Å": 1.53, "bonded": "no bond to the slab"}, "top": {"eV_against_the_top_on_the_structures_mesh": 0.0, "parting_Si2–H3_Å": 3.22, "bonded": "H to 1 Si"}}, "at_the_top": {"bonds_to_the_slab_Å": {"H3–Si(s)": [1.49]}, "own_bonds_Å": {"Cl1–Si2": 2.03, "Si2–H4": 1.49, "Si2–Cl5": 2.04}, "bader_charge_e": -0.32, "bader_charges_e": {"Cl1": -0.69, "Si2": 2.22, "H3": -0.62, "H4": -0.56, "Cl5": -0.68}, "work_function_eV": {"the_layer_alone": 6.31, "with_it": 5.83}, "moment_of_the_cell_μB": 0.71, "wavenumbers_cm-1": "29i 20 22 29 41 43 175 451 541 582 704 717 800 2086 2135", "to_the_nearest_spectators_Å": ["H3–F(l) 2.44", "H3–F(l) 2.46", "H3–F(l) 2.67"], "structure_Å": "Cl1 0.00 0.00 4.55; Si2 -0.46 1.11 2.91; H3 -1.55 -1.07 0.81; H4 0.58 2.15 2.65; Cl5 -2.33 1.90 2.99; Si(s) -0.85 -2.05 -0.09; F(l) -0.66 -3.34 0.87; F(l) -2.37 -2.79 -0.76; F(l) -3.70 -0.22 -0.53"}}, "notes": ["SiH2Cl2* is bound differently on the clean face (Si to 2 Nb and 1 Si; H to 1 Nb (×2)), so the two faces' values are of unlike states.", "The two faces' tops are bound in unlike ways, so their difference includes a change of path.", "Where a top lies below the reactants or the products, the barrier is only the rise to the higher of those.", "In RPBE the reactant lies above the free molecule at this structure, so barriers and rates from that state mean little there."], "doubts": ["Some of these results are doubtful; see the notes after them."], "notes_on_the_results": {"doubts": ["SiH2Cl2*, with the layer, moves an atom of the slab by about 1.95 Å, so it doesn't simply lie on the face as that was cut.", "On PET-MAD 25 of 112 starts of SiH2Cl2* broke up, so it may split where it reaches the slab, as most of those starts put it in a ready hole in the layer. Its state is only the lowest that stayed whole.", "In rev-vdW-DF2 1 of 3 starts of SiH2Cl2* on the clean face didn't stay as they were. The lowest of those became SiHCl2* + H*, 0.22 eV above the given state, which may be short-lived.", "SiHCl2*, with the layer, moves an atom of the slab by about 1.47 Å, so it doesn't simply lie on the face as that was cut.", "In rev-vdW-DF2 1 of 2 starts of SiHCl2* didn't stay as they were. The lowest of those bonded to a spectator, or changed or pushed off one, 1.02 eV below the given state, which may be short-lived.", "H*, with the layer, moves an atom of the slab by about 1.56 Å, so it doesn't simply lie on the face as that was cut.", "In rev-vdW-DF2 1 of 6 starts of H* didn't stay as they were. The lowest of those moved an atom of the surface by 2.3 Å, 0.95 eV below the given state, which may be short-lived.", "The top, with the layer, moves an atom of the slab by about 1.97 Å, so it doesn't simply lie on the face as that was cut.", "The top is taken against the reactant's rearranged layer too.", "Another path has a saddle in rev-vdW-DF2, at +2.56 eV from this top."]}, "run_times": ["a search for a fragment's layers with the learned potential PET-MAD (123 atoms): 4,929 s on 16 vCPUs (AMD EPYC).", "anneals by molecular dynamics, and relaxations with a learned potential, and not DFT (112 atoms): 161 s on one shared H100.", "relaxations with a learned potential, and not DFT (112 atoms): 2 s on one shared H100.", "rev-vdW-DF2 relaxation of a slab in our DFT code, 5 runs (112 atoms): 68 to 107 s each on 16 vCPUs (AMD EPYC).", "rev-vdW-DF2 single point on a slab in our DFT code, with a search for lower electronic states, 6 runs (112 to 117 atoms): 33 to 981 s each on 16 vCPUs (AMD EPYC, Intel Xeon).", "a search for a fragment's poses with the learned potential PET-MAD (92 atoms): 770 s on 16 vCPUs (AMD EPYC).", "a search for a step's saddles with the learned potential PET-MAD, 2 runs (92 to 117 atoms): 574 to 2,695 s each on 16 vCPUs (AMD EPYC, Intel Xeon).", "a search for a fragment's poses among spectators with the learned potential PET-MAD (117 atoms): 1,694 s on 16 vCPUs (AMD EPYC).", "rev-vdW-DF2 search for a saddle and its ends in our DFT code, with the learned potential PET-MAD choosing the steps, 2 runs (117 atoms): 1,629 to 2,385 s each on 16 vCPUs (Intel Xeon).", "r²SCAN+rVV10 single point on a slab in our DFT code, with a search for lower electronic states, 2 runs (112 atoms): 152 to 273 s each on 16 vCPUs (AMD EPYC, Intel Xeon).", "optB88-vdW single point on a slab in our DFT code, with a search for lower electronic states, 2 runs (112 atoms): 56 to 57 s each on 16 vCPUs (AMD EPYC).", "RPBE single point on a slab in our DFT code, with a search for lower electronic states, 2 runs (112 atoms): 42 to 71 s each on 16 vCPUs (AMD EPYC, Intel Xeon).", "r²SCAN+rVV10 single point on a slab in our DFT code, with a search for lower electronic states, 2 runs (117 atoms): 206 to 540 s each on 32 vCPUs (AMD EPYC).", "optB88-vdW single point on a slab in our DFT code, with a search for lower electronic states, 2 runs (117 atoms): 188 to 264 s each on 32 vCPUs (AMD EPYC, Intel Xeon).", "RPBE single point on a slab in our DFT code, with a search for lower electronic states, 2 runs (117 atoms): 139 to 162 s each on 32 vCPUs (AMD EPYC).", "rev-vdW-DF2 force constants of an adsorbate by finite differences in our DFT code, 2 runs (117 atoms): 675 to 727 s each on 16 vCPUs (AMD EPYC, Intel Xeon).", "rev-vdW-DF2 single point on a slab in our DFT code, with a search for lower electronic states (117 atoms): 226 s on 32 vCPUs (AMD EPYC)."]}